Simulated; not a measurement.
{"formula": "Pd5AgP2", "space_group": "Immm", "property": "electric field gradients and quadrupole couplings", "method": {"name": "r²SCAN", "program": "dft", "known_error": "In our tests on 74 crystals, 83 quadrupole couplings of various elements lay typically 10% from the measured ones, and within 25% four times in five, though small ones can be far off."}, "notes": ["The gradients are for atoms at rest. Vzz is the tensor's principal value of largest size. A site's number counts its element's sites in the structure's order."], "caution": "Some of these results are doubtful; see the notes after them.", "values": {"sites": {"Pd1": {"Vzz_1e21_V_per_m2": null}, "Pd2": {"Vzz_1e21_V_per_m2": null}, "Ag": {"Vzz_1e21_V_per_m2": 5.26, "asymmetry": 0.29, "Vzz_axis": "along c"}, "P": {"Vzz_1e21_V_per_m2": 4.62, "asymmetry": 0.87}}}, "structure": {"cell": {"a": 3.636, "b": 6.191, "c": 11.141}, "sites": [["Pd", "2a", 0, 0, 0], ["Pd", "8l", 0, 0.2582, 0.3537], ["Ag", "2d", 0.5, 0, 0.5], ["P", "4i", 0, 0, 0.2061]], "relaxed_in": "r²SCAN", "starting_structure": "a calculated one from the Alexandria database"}, "ground_state": {"method": "r²SCAN", "program": "dft", "energy_above_hull_meV_per_atom": 46, "magnetic_order": "none"}, "notes_on_the_results": {"notes": ["In 10²¹ V/m², Vzz comes out as −1.12 (asymmetry 0.46) at Pd1 and −1.75 (asymmetry 0.21) at Pd2. That isn't given as a value, since it's what is left of large parts that cancel, on which our codes have disagreed.", "By Löwdin's projections, Ag's d orbitals hold 9.88 electrons, and dxy + dx²−y² − (dxz + dyz)/2 − dz² is 0.00, with z along the axis of Vzz. These counts move charge from anions to cations, so they compare only between sites with like neighbours, and to about 0.03 electron. A positive imbalance makes Vzz more positive, but uneven p orbitals, which aren't counted, often outweigh it.", "At P, a coarser mesh of k-points may change the gradient by up to a quarter, or by 0.04 × 10²¹ V/m² where it is small.", "Where the asymmetry is near 1, Vzz's sign and axis say little."]}, "run_times": {"this_property": ["r²SCAN single point with electric field gradients, 2 runs (8 atoms): 13 s (1,536 k-points) and 25 s (3,136 k-points) on 16 vCPUs (AMD EPYC).", "r²SCAN single point (8 atoms, 768 k-points): 35 s on 4 vCPUs (AMD EPYC).", "Together these used 12 vCPU-minutes."]}}